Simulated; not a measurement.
{"formula": "GeSe2", "space_group": "P2_1/c", "property": "point defect", "of": {"defect": "Ga on Ge's site", "site": ["Ge", "4e", 0.326, 0.6903, 0.2269]}, "method": {"name": "HSE06 supercell at one k-point, with the atoms relaxed from where r²SCAN+rVV10 left them after a search in PBEsol, and corrected for its size, with r²SCAN+rVV10's changes of energy in a larger supercell of 192 atoms", "program": "VASP 6.6.1, with our DFT code for the band gap and the permittivities, and pydefect 0.10.1 for the correction", "known_error": "Only two deep acceptors' levels were checked, which were 0.06 and 0.13 eV deeper than measured; it binds localised holes less deeply than our study in r²SCAN, by up to 2 eV in the widest gaps; those tests had no larger supercell and no relaxation in the hybrid."}, "notes": ["This Ga has no valence electron left to give once the defect's charge is −1, so at +1 the further holes are on the host's atoms, some of which may have formed a new bond. Only the nearest neighbours are listed, so longer bonds may be left out. An element's sites are numbered in the order in which the structure lists them.", "The remaining notes are on the crystal's structure and ground state.", "A real form can lie above another if it is made at high pressure or temperature. DFT can also misrank two forms, as r²SCAN puts rutile above anatase, and hcp Co above bcc.", "The gap in r²SCAN+rVV10 is typically 20 to 30% too narrow, by our tests."], "caution": "Some of these results are doubtful; see the notes after them.", "values": {"host_band_gap_eV": 2.52, "stable_charges": [1, -1], "transition_levels": [{"charges": "+1/-1", "above_valence_band_eV": 0.57, "below_conduction_band_eV": 1.95}]}, "structure": {"cell": {"a": 7.035, "b": 16.937, "c": 11.844, "beta": 90.84}, "sites": [["Ge", "4e", 0.1708, 0.1492, 0.2772], ["Ge", "4e", 0.1592, 0.5005, 0.2994], ["Ge", "4e", 0.342, 0.1537, 0.7216], ["Ge", "4e", 0.326, 0.6903, 0.2269], ["Se", "4e", 0.0824, 0.6605, 0.0948], ["Se", "4e", 0.1585, 0.2449, 0.1334], ["Se", "4e", 0.174, 0.0223, 0.1927], ["Se", "4e", 0.2296, 0.116, 0.9019], ["Se", "4e", 0.2774, 0.0358, 0.6195], ["Se", "4e", 0.326, 0.6775, 0.791], ["Se", "4e", 0.3278, 0.6071, 0.3863], ["Se", "4e", 0.4259, 0.1705, 0.4034]], "relaxed_in": "r²SCAN+rVV10", "starting_structure": "a calculated one from the Materials Project"}, "ground_state": {"method": "r²SCAN+rVV10", "program": "our DFT code", "energy_above_hull_meV_per_atom": 9, "magnetic_order": "none"}, "notes_on_the_results": {"notes": ["Charges from +1 to −1 were calculated, in a supercell of 96 atoms whose images lie 13.7 Å apart. There, at one mean-value k-point, away from Γ, VASP relaxed 53 defect structures with PBEsol, and then, with r²SCAN+rVV10, the best at each charge that the defect held. A relaxation stops, often at its first step in the second functional, once it is predicted to gain under 4 meV more in the first or 8 meV in the second, and that gain is counted. One that runs out of steps may have up to 50 meV left. The size correction (after Kumagai and Oba) uses a static permittivity of 5.4 to 9.5 by axis. Each of three sites of Ge had its own search through the charges. The numbers here are for the site Ge4, on which the defect costs least in r²SCAN+rVV10, to within 0.05 eV, at a charge of 0. Of the four sites that Ge has, only three were calculated.", "VASP then relaxed the perfect cell and four of the defect's structures in HSE06, on the same lattice but without dispersion forces. The perfect cell's atoms moved by up to 0.03 Å, which gained 0.13 eV, and the defect's structures were given the same moves beforehand. The valence-band top is the perfect cell's highest level, moved by r²SCAN's step from its k-point to the true top. The gap of 2.52 eV is HSE06's by our DFT code on r²SCAN's structure, plus the 0.08 eV by which relaxing widened it at the cell's k-point.", "With r²SCAN+rVV10, VASP also relaxed the states that are stable or nearly so in a larger supercell, of 192 atoms whose images lie 18.3 Å apart, and corrected them likewise. That changed their energies by −0.06 eV at +1, −0.02 eV at 0 and −0.03 eV at −1. HSE06 wasn't run in that cell, and its energies at those charges are given the same changes.", "As the Fermi level rises through the gap, the defect's charge goes from +1 to −1. (+1/−1) lies 0.57 eV above the valence-band top and 1.95 eV below the conduction-band bottom. It takes more than one electron at once (negative U), and there the charge 0 lies 0.19 eV higher.", "Counting from the valence-band top, the study from r²SCAN+rVV10's energies, in HSE06's gap of 2.44 eV on r²SCAN's structure, has (+1/0) unsettled at 0.17 eV; (0/−1) at 0.61 eV. That study's energy at a charge of 0 isn't plain r²SCAN's, whose self-interaction tends to spread a carrier. The trapped hole's energy is taken from its orbital, as calculated in the same structure without that carrier.", "At a charge of −1, it has 4 Se at 2.40 Å, where Ge had 4 Se at 2.35 Å. At a charge of +1, it has 4 Se at 2.31 to 2.58 Å, where Ge had 4 Se at 2.35 Å (of which 1 Se is now 3.11 Å away), and lies 1.4 Å off the site, and one Se atom has moved 1.0 Å towards the defect's site.", "The defect's own relaxation in HSE06 gained 0.03 eV at +1, 0.01 eV at 0 and 0.01 eV at −1. With self-interaction taken out, the study in r²SCAN traps a hole 0.61 eV from the valence-band top, at a charge of 0. Methods can differ by half an eV or more on such a carrier, even on one structure.", "The following capture's numbers are only for information, and aren't settled, since one of its two states isn't counted as stable. At a charge of 0 the defect can capture an electron from the conduction-band bottom, which frees 2.14 eV. The atoms then move, by 2.8 amu^½ Å in mass-weighted distance, and give 0.18 eV to phonons, so the emission peaks at 1.96 eV. Of that relaxation, 0.05 eV is the correction for the cell's size, mostly for the ions' polarisation beyond it. The motion and its forces are only those within the cell. By the forces that set off that motion, the phonons' mean energy is 28 meV, and so the Huang–Rhys factor is 6.6. That makes the band 0.17 eV wide at half its height in the cold, and 0.24 eV at 300 K. The two states' parabolas cross 5.2 eV up, which is the classical barrier to capture without light. Any error in HSE06's gap passes into these energies. This capture is at the level (0/−1), 0.38 eV above the valence-band top and 2.14 eV below the conduction-band bottom. That isn't among the levels above, since the state at a charge of 0 misses being stable by 0.19 eV where it comes nearest. In that state, with one unpaired electron and 40% of the atoms' spin on one Se, it has 4 Se at 2.37 to 2.43 Å, where Ge had 4 Se at 2.35 Å.", "The levels on the other sites are only for information, and are from r²SCAN+rVV10's energies in the first supercell, counted from HSE06's valence-band top. On Ge1 it costs 0.03 eV more in mid-gap, and has (+1/0) unsettled at 0.40 eV; (0/−1) at 0.66 eV. On Ge2 it costs 0.10 eV more in mid-gap, and has (0/−1) at 0.73 eV.", "HSE06 often makes so wide a gap too narrow, by a few tenths of an eV or, in the widest, by over 2 eV, so levels may lie further from one edge or both than is given, and one just inside the true gap may be missed.", "The remaining notes are on the crystal's structure and ground state.", "The crystal lies 9 meV per atom above another structure of this formula, one from the Materials Project in space group I-42d, whose strongest bonds, judged by their lengths, form a three-dimensional network."]}, "run_times": {"this_property": ["Our DFT code, r²SCAN single point (48 atoms, 8 k-points): 43 s on 4 vCPUs (AMD EPYC 9R45).", "Our DFT code, r²SCAN single point (48 atoms, 36 k-points): 36 s on 16 vCPUs (AMD EPYC).", "Our DFT code, r²SCAN single point with band energies, 4 runs (48 atoms): from 37 s (8 k-points, bands at 10 k-points) to 62 s (8 k-points, bands at 27 k-points) on 16 vCPUs (Intel Xeon), summing to 3.1 min.", "Our DFT code, HSE06 single point with band energies (48 atoms, 4 k-points, bands at 2 k-points): 50 min on 32 vCPUs (AMD EPYC).", "Our DFT code, r²SCAN DFPT Γ-point phonons, permittivity and Born charges with their ground state (48 atoms, 12 k-points, 30-point k-mesh for the density and further k-points of its own for the field's response): 30 min on 16 vCPUs (Intel Xeon).", "pydefect, finite-size charge corrections, 81 runs: 2 to 9 s each on 4 vCPUs, summing to 3.9 min.", "Its runs, timed or not, include those on the perfect crystal, and the semilocal search for the defect's structures."]}}